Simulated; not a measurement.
{"formula": "Y3Cu2In4", "space_group": "C2/m", "property": "relaxed structure and formation energy", "method": {"name": "r²SCAN", "program": "dft", "known_error": "On alloys and other crystals with few anions or none in our tests, it missed measured formation enthalpies by 0.05 eV per atom and volumes by 1.5% on average. Its competing phases and elements may have used any of our builds. Put on one zero, their energies agreed within 0.13 meV per atom in nine of ten, but about one magnetic run in fifty ended in another state."}, "notes": ["A learned potential took the relaxation's first steps, and DFT finished it. No distortion of lower symmetry was looked for, except any that an order of spins or orbitals brings, so the crystal may be unstable against one.", "The hull is built from a list of measured and predicted phases of these elements, in the same method. Most of those were relaxed by a learned potential and then loosely by DFT, which in a few left the potential's cell as it was.", "In our tests the cohesive energies of 22 transition metals missed by 0.4 eV per atom on average, and a compound carries its elements' errors in proportion.", "The states at the Fermi level are averaged over about 0.1 eV.", "A label such as Y1 counts that element's sites, in the structure's order.", "The formation energy is relative to hcp Y (ferromagnetic in r²SCAN, unlike the real metal; the moments lower that metal by about 40 meV per Y atom), fcc Cu and tetragonal In.", "Our list of phases has no other structure of this formula, so none was compared."], "values": {"formation_energy_eV_per_atom": -0.5, "energy_above_hull_meV_per_atom": 32, "cohesive_energy_eV_per_atom": 3.81, "band_gap_eV": 0.0, "states_at_fermi_level_per_eV_per_atom": 0.5, "unenhanced_sommerfeld_coefficient_mJ_per_K2_per_mol_of_atoms": 1.18, "density_g_per_cm3": 6.86, "volume_Å3_per_atom": 22.95, "magnetic_order": "none", "dimensions_of_bonding": 3, "is_polar": false, "nearest_neighbours_Å": {"Cu–In": 2.62, "Y–In": 3.09, "Y–Cu": 3.1}, "neighbours": {"Y1": "8 In (2 at 3.09, 4 at 3.28 and 2 at 3.31 Å), 4 Cu at 3.22 Å and 2 Y at 3.69 Å", "Y2": "4 Cu (1 at 3.10, 2 at 3.25 and 1 at 3.33 Å), 8 In at 3.20 to 3.68 Å and 2 Y at 3.63 and 3.69 Å", "Cu": "3 In (1 at 2.62 and 2 at 2.63 Å) and 6 Y at 3.10 to 3.33 Å", "In1": "2 Cu at 2.63 Å, 2 In at 2.87 and 3.27 Å and 6 Y at 3.09 to 3.31 Å", "In2": "1 Cu at 2.62 Å, 3 In (2 at 2.87 and 1 at 3.27 Å) and 6 Y at 3.20 to 3.68 Å"}, "lowest_mixture_of_other_formulas": [{"formula": "Y3In5", "space_group": "Pnma", "share_of_atoms": 0.444, "formation_energy_eV_per_atom": -0.621, "structure_is_from": "the Materials Project"}, {"formula": "YCuIn", "space_group": "P-62m", "share_of_atoms": 0.444, "formation_energy_eV_per_atom": -0.5, "structure_is_from": "the Materials Project"}, {"formula": "YCu4In", "space_group": "F-43m", "share_of_atoms": 0.111, "formation_energy_eV_per_atom": -0.304, "structure_is_from": "the Materials Project"}], "energy_above_that_mixture_meV_per_atom": 32}, "structure": {"cell": {"a": 10.922, "b": 4.632, "c": 8.915, "beta": 113.65}, "sites": [["Y", "2a", 0, 0, 0], ["Y", "4i", 0.3272, 0, 0.3526], ["Cu", "4i", 0.3993, 0, 0.7261], ["In", "4i", 0.0371, 0, 0.3628], ["In", "4i", 0.2691, 0, 0.9168]], "relaxed_in": "r²SCAN", "before_relaxation": {"source": "a calculated one from the Alexandria database", "space_group": "C2/m", "cell": {"a": 10.944, "b": 4.713, "c": 8.958, "beta": 114.69}, "sites": [["Y", "2a", 0, 0, 0], ["Y", "4i", 0.3287, 0, 0.3498], ["Cu", "4i", 0.4015, 0, 0.7271], ["In", "4i", 0.0401, 0, 0.3655], ["In", "4i", 0.272, 0, 0.9203]]}}, "notes_on_the_results": {"notes": ["The relaxed crystal is itself among the listed phases, one from Alexandria.", "No lower state came from starting with parallel or opposed spins."]}, "run_times": {"relaxation_and_ground_state": ["The learned potential PET-MAD, first guess at the structure, which DFT may not use (9 atoms): 12 s on 4 vCPUs (Intel Xeon).", "r²SCAN single point, 3 runs (9 atoms): from 9 s (192 k-points, light settings) to 25 s (64 k-points, spin-polarised) on 4 vCPUs (AMD EPYC), summing to 49 s.", "r²SCAN single point, 9 runs: from 9 s (9 atoms, 192 k-points, spin-polarised, light settings) to 20 s (18 atoms, 96 k-points, spin-polarised, light settings) on 16 vCPUs (AMD EPYC), summing to 2.2 min.", "r²SCAN relaxation, 2 runs (9 atoms): 14 s (192 k-points, 7 steps) and 14 s (480 k-points, 4 steps) on 16 vCPUs (AMD EPYC).", "r²SCAN single point with band energies (9 atoms, 240 k-points, bands at 315 k-points): 20 s on 16 vCPUs (AMD EPYC).", "Together these used 52 vCPU-minutes."]}}